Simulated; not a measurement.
{"formula": "BaCeAgS3", "space_group": "Cmcm", "property": "effective masses", "method": {"name": "r²SCAN+rVV10 without spin–orbit coupling or phonons, as the bare bands' conductivity masses, averaged over each edge's carriers at 300 K", "program": "The DFT code and BoltzTraP2 26.3.1", "known_error": "We have no test on magnets or on bands as narrow as its holes', whose masses depend strongly on the functional, and whose real carriers often hop as small polarons."}, "notes": ["A carrier's mass is the harmonic mean over directions.", "The distance to the next band is the least at one k-point, among the states within 0.1 eV of the edge.", "The moments are held in their order, which a real crystal may have lost at 300 K. Another order, even of nearly the same energy, can halve or double a heavy mass.", "Values are capped at 50 mₑ. A heavier mass is only rough, and the interpolation's noise can make it far too light.", "The remaining notes are on the crystal's structure and ground state.", "r²SCAN leaves the 4f electron of trivalent Ce at the Fermi level, which can make an insulator a metal. A partly filled 4f shell has several states in r²SCAN, and a calculation can end in one that is up to 0.1 eV per atom above the lowest.", "Beside the open 4f shell of trivalent Ce, Eu or Yb, the gap in r²SCAN+rVV10 usually opens at the 4f levels, and was 4 to 8 times too narrow in our tests on five oxides.", "r²SCAN+rVV10 can choose the wrong magnetic order, or give one to a crystal that really has none."], "caution": "Some of these results are doubtful; see the notes after them.", "structure": {"cell": {"a": 4.219, "b": 13.645, "c": 10.609}, "sites": [["Ag", "4c", 0, 0.4712, 0.25], ["Ba", "4c", 0, 0.7471, 0.25], ["Ce", "4a", 0, 0, 0], ["S", "4c", 0, 0.0786, 0.25], ["S", "8f", 0, 0.3624, 0.0586]], "relaxed_in": "r²SCAN+rVV10", "starting_structure": "a calculated one from the Open Quantum Materials Database"}, "values": {"electron_mass_mₑ": 1.0, "electron_masses_by_direction_mₑ": {"along a": 0.74, "along b": 1.1, "along c": 1.5}, "electron_density_of_states_mass_mₑ": 1.0, "effective_density_of_conduction_states_at_300_K_per_cm3": 2.6e+19, "distance_to_the_next_conduction_band_of_its_spin_eV": 0.16, "hole_mass_mₑ": "over 50", "hole_masses_by_direction_mₑ": {"along a": "over 50", "along b": "over 50", "along c": "over 50"}, "hole_density_of_states_mass_mₑ": 32, "effective_density_of_valence_states_at_300_K_per_cm3": 4.6e+21, "distance_to_the_next_valence_band_of_its_spin_eV": 0.0}, "ground_state": {"method": "r²SCAN+rVV10", "program": "dft", "energy_above_hull_meV_per_atom": 0, "magnetic_order": "antiferromagnetic", "kind_of_order_is_decided_in_this_method": false}, "notes_on_the_results": {"notes": ["Holes: 310 mₑ along a, 630 along b and 720 along c, with a harmonic mean of 490. Their density-of-states mass, with all bands and valleys, is 32.2 mₑ. At the edge's own wavevector, the next band of its spin lies 0.01 eV lower. Among the states within 0.1 eV of the edge, that vertical distance falls to zero.", "The gap of these bands, 0.67 eV, is well under HSE06's, 2.67, so their edges may be other states than the real ones, or have other shapes.", "The conduction band may be cerium's 4f, which r²SCAN misplaces.", "The magnetic cell is twice as large as the crystal's primitive cell. That folds the bands, so the next band can be the same one, brought from another wavevector.", "The remaining notes are on the crystal's structure and ground state.", "The magnetic order is undecided, since the states that were compared may fill their orbitals differently."]}, "run_times": {"this_property": ["r²SCAN+rVV10 single point with band energies, 6 runs (24 atoms, 72 k-points, spin-polarised): from 55 s (bands at 1 k-point) to 5.3 min (bands at 320 k-points) on 16 vCPUs (Intel Xeon), summing to 15 min.", "BoltzTraP2, band interpolation and Boltzmann transport (24 atoms, 16 bands, 305 irreducible k-points): 4 s on 4 vCPUs (AMD EPYC).", "Together these used 3.9 vCPU-hours."]}}